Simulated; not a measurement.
{"formula": "Ag3Au2Zn3", "space_group": "Pmmm", "property": "electric field gradients and quadrupole couplings", "method": {"name": "r²SCAN", "program": "dft", "known_error": "These runs use's own PAW data, which differ from the ground state's."}, "notes": ["The gradients are for atoms at rest. Vzz is the tensor's principal value of largest size. A coupling is the size of eQVzz/h, for the isotope's tabulated quadrupole moment Q (Stone, IAEA, INDC(NDS)-0833, 2021). A site's number counts its element's sites in the structure's order.", "Spin–orbit coupling is left out, which can move the gradients at and beside Au. In our tests it moved some heavy elements' by next to nothing, and Bi's in Bi₂Se₃ by over half."], "caution": "Some of these results are doubtful; see the notes after them.", "structure": {"cell": {"a": 4.085, "b": 4.237, "c": 7.417}, "sites": [["Ag", "1a", 0, 0, 0], ["Ag", "2s", 0.5, 0, 0.2626], ["Au", "2r", 0, 0.5, 0.2603], ["Zn", "1c", 0, 0, 0.5], ["Zn", "1f", 0.5, 0.5, 0], ["Zn", "1h", 0.5, 0.5, 0.5]], "relaxed_in": "r²SCAN", "starting_structure": "a calculated one from the Alexandria database"}, "values": {"sites": {"Ag1": {"Vzz_1e21_V_per_m2": 2.8, "asymmetry": 0.36}, "Ag2": {"Vzz_1e21_V_per_m2": 3.02, "asymmetry": 0.41}, "Au": {"Vzz_1e21_V_per_m2": -6.5, "asymmetry": 0.84, "Vzz_axis": "along b", "isotope": "197Au", "quadrupole_coupling_size_MHz": 85.9, "highest_NQR_line_MHz": 47.8}, "Zn1": {"Vzz_1e21_V_per_m2": 0.92, "asymmetry": 0.64, "isotope": "67Zn", "quadrupole_coupling_size_MHz": 2.71, "highest_NQR_line_MHz": 0.76}, "Zn2": {"Vzz_1e21_V_per_m2": 0.83, "asymmetry": 0.93, "isotope": "67Zn", "quadrupole_coupling_size_MHz": 2.43, "highest_NQR_line_MHz": 0.651}, "Zn3": {"Vzz_1e21_V_per_m2": 1.23, "asymmetry": 0.12, "isotope": "67Zn", "quadrupole_coupling_size_MHz": 3.63, "highest_NQR_line_MHz": 1.09}}}, "ground_state": {"method": "r²SCAN", "program": "dft", "energy_above_hull_meV_per_atom": 26, "magnetic_order": "none"}, "notes_on_the_results": {"notes": ["At Au, a coarser mesh of k-points changes the gradient by 10%.", "By Löwdin's projections in the DFT code, Au's d orbitals hold 9.79 electrons, and dxy + dx²−y² − (dxz + dyz)/2 − dz² is 0.00, with z along the axis of Vzz. These counts move charge from anions to cations, so they compare only between sites with like neighbours, and to about 0.03 electron. A positive imbalance makes Vzz more positive, but uneven p orbitals, which aren't counted, often outweigh it.", "The gradient at Au is less sure than the known error says. Those of linear gold(I) were 11 to 38% too small, and those of square-planar gold(III) up to 1.9 mm/s off, most of all where the measured one is near zero.", "At Ag1, Ag2, Zn1, Zn2 and Zn3, a coarser mesh of k-points may change the gradient by up to a quarter, or by 0.04 × 10²¹ V/m² where it is small.", "Where the asymmetry is near 1, Vzz's sign and axis say little."]}, "run_times": {"this_property": ["r²SCAN single point with electric field gradients (8 atoms, 3,120 k-points): 71 s on 4 vCPUs (Intel Xeon).", "r²SCAN single point with electric field gradients on a coarser k-mesh as a check (8 atoms, 1,452 k-points): 64 s on 4 vCPUs (Intel Xeon).", "r²SCAN single point (8 atoms, 720 k-points): 32 s on 4 vCPUs (AMD EPYC).", "Together these used 11 vCPU-minutes."]}}